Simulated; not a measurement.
{"formula": "CaGe4O9", "space_group": "C2", "property": "doping limits", "method": {"name": "r²SCAN supercells of the charged native defects, at one k-point, corrected for their size, and set against HSE06's band edges", "program": "VASP 6.6.1, with our DFT code for the band edges and the permittivity, and pydefect 0.10.1 for the correction", "known_error": "Where two crystals' limits differed by 0.75 eV or more, the one with the lower value had reached the higher measured carrier density in 26 of 26 p-type pairs, mostly against three oxides, and 36 of 47 n-type ones, and in wide gaps the limits can be too hopeful by 0.7 eV or more."}, "notes": ["The limits are from vacancies of Ca, Ge and O; interstitial Ca, Ge and O; the antisites O on Ca, O on Ge, Ca on O, Ge on O, Ge on Ca and Ca on Ge. Of the sites of O, only three were calculated. Net charges are in brackets, with any spin. With its electrons paired, each is taken at its usual charges, or, if it has none, at growing charges of both signs, up to one that is too great for it, and beyond 4 only as far as its ions' full charges lead. Unpaired electrons are tried where one of those states has a level for them. A listed state needn't be the defect's stable one anywhere in the gap, and at a high charge may include carriers that the host traps beside it. The supercell has 70 atoms, and its images lie 10.1 Å apart. There, at one mean-value k-point, away from Γ, VASP relaxed 125 defect structures with PBEsol, and then, with r²SCAN, each defect's best at each charge that it held. A relaxation stops, often at its first step in the second functional, once it is predicted to gain under 4 meV more in the first or 8 meV in the second, and that gain is counted. One that runs out of steps may have up to 50 meV left. The size correction (after Kumagai and Oba) uses a static permittivity of 11.2 to 12.0 by axis.", "A limit is the Fermi level at which the first of these native defects costs nothing, and says nothing of whether a dopant dissolves or is shallow.", "The remaining notes are on the crystal's structure and ground state.", "The gap in r²SCAN is typically 20 to 30% too narrow, by our tests."], "caution": "Some of these results are doubtful; see the notes after them.", "structure": {"cell": {"a": 7.208, "b": 11.119, "c": 4.715, "beta": 116.13}, "sites": [["Ca", "2a", 0, 0, 0], ["Ge", "2a", 0, 0.6865, 0], ["Ge", "2b", 0, 0.5105, 0.5], ["Ge", "4c", 0.2249, 0.286, 0.3173], ["O", "2a", 0, 0.2295, 0], ["O", "4c", 0.1051, 0.8168, 0.8467], ["O", "4c", 0.1441, 0.5718, 0.8755], ["O", "4c", 0.2017, 0.4211, 0.4918], ["O", "4c", 0.2218, 0.6731, 0.4023]], "relaxed_in": "r²SCAN", "starting_structure": "a calculated one from the Open Quantum Materials Database"}, "values": {"host_band_gap_eV": 5.17, "p_type_limit_above_valence_band_eV": 2.43, "n_type_limit_below_conduction_band_eV": 0.44, "growth_for_these_limits": "the best for each doping"}, "ground_state": {"method": "r²SCAN", "program": "our DFT code", "energy_above_hull_meV_per_atom": 27, "magnetic_order": "none"}, "notes_on_the_results": {"notes": ["Aligned by the mean electrostatic potential, HSE06's valence-band top lies 0.84 eV below r²SCAN's, and its conduction-band bottom 0.33 eV above r²SCAN's, whose gap is 4.00 eV with the supercell's settings. The chemical potentials are bounded by the crystal's competing phases, calculated in our DFT code with r²SCAN at 0 K, and by O₂ at 1000 K and 1 bar, with free energies from CODATA and the NIST-JANAF tables. Any lower form of its own formula is ignored. These energies put the crystal 27 meV per atom above its competing phases of other formulas, which is within the functional's error, so it is taken as level with them, which narrows the chemical potentials' range or fixes them.", "p-type limit: 2.43 eV, counted from the valence-band top into the gap. With the Fermi level there, interstitial Ca (2+) costs nothing. This is with chemical potentials, counted from the elements at 0 K, of −6.27 eV for Ca, −3.25 eV for Ge and −1.10 eV for O, in equilibrium with O₂ gas at 1000 K and 1 bar, solid GeO₂ from the Materials Project and solid CaGe₂O₅ from the Materials Project.", "In that growth, with the Fermi level at the valence-band top, the formation energies, in the order in which the donors would pin it, are −4.87 eV for interstitial Ca (2+), −3.57 eV for the O vacancy (2+), −5.82 eV for Ca on O (4+), −4.31 eV for Ca on O (3+, spin 1/2), −2.50 eV for Ca on O (2+), −7.15 eV for Ge on O (6+), −4.44 eV for interstitial Ge (4+), −4.38 eV for Ge on O (4+), −3.19 eV for interstitial Ge (3+, spin 1/2), −2.02 eV for interstitial Ge (2+), −4.89 eV for Ge on O (5+, spin 1/2), −1.22 eV for Ge on Ca (3+, spin 1/2), −1.03 eV for Ge on O (3+, spin 1/2), −0.59 eV for Ge on Ca (2+), 0.33 eV for Ge on O (2+), 2.88 eV for O on Ge (5+, spin 1/2), 2.90 eV for O on Ge (4+), 1.17 eV for Ge on Ca (+, spin 1/2), 4.02 eV for O on Ge (3+, spin 1/2), 4.16 eV for O on Ca (2+, spin 1), 4.96 eV for O on Ge (2+), 5.14 eV for O on Ca (+, spin 1/2) and 6.47 eV for O on Ge (+, spin 1/2). For a lower form of Ca on O (2+) and a lower form of Ca on O (4+) there is only a rough estimate from PBEsol, by which each would pin the Fermi level later. Interstitial Ca (2+) has 7 O at 2.40 to 2.88 Å, and 2 Ca atoms have moved 1.5 to 1.6 Å away from it.", "n-type limit: 0.44 eV, counted from the conduction-band bottom into the gap. With the Fermi level there, interstitial O (2−) costs nothing. This is with chemical potentials, counted from the elements at 0 K, of −4.64 eV for Ca, 0.00 eV for Ge and −2.73 eV for O, in equilibrium with elemental Ge, solid GeO₂ from the Materials Project and solid CaGe₂O₅ from the Materials Project.", "In that growth, with the Fermi level at the conduction-band bottom, the formation energies, in the order in which the acceptors would pin it, are −0.87 eV for interstitial O (2−), −0.59 eV for the Ca vacancy (2−), −0.58 eV for O on Ca (4−), 0.77 eV for the Ge vacancy (4−), 0.78 eV for Ca on Ge (2−), 2.78 eV for O on Ge (6−), 2.16 eV for Ge on O (4−), 1.91 eV for O on Ca (3−, spin 1/2), 2.02 eV for Ge on O (3−, spin 1/2), 3.69 eV for O on Ge (5−, spin 1/2), 2.75 eV for the Ge vacancy (3−, spin 1/2), 3.78 eV for O on Ge (4−), 2.27 eV for Ge on O (2−), 5.00 eV for O on Ge (3−, spin 1/2), 4.16 eV for O on Ca (2−), 2.14 eV for interstitial O (−, spin 1/2), 3.17 eV for the Ca vacancy (−, spin 1/2), 3.25 eV for Ge on O (−, spin 1/2), 7.25 eV for O on Ge (2−), 4.12 eV for Ca on Ge (−, spin 1/2), 6.27 eV for O on Ca (−, spin 1/2) and 9.67 eV for O on Ge (−, spin 1/2). Where a defect costs more at a greater charge, by these energies it never takes that charge with the Fermi level in the gap. For a lower form of O on Ge (6−), Ca on O (2−), Ca on O (4−), a lower form of Ge on O (2−) and a lower form of Ge on O (4−) there is only a rough estimate from PBEsol, by which each would pin the Fermi level later. Interstitial O (2−) has 3 Ge at 1.82 to 2.00 Å.", "HSE06 often falls short in a gap this wide. DD-RSH-CAM, a hybrid whose exact exchange follows the crystal's screening in r²SCAN, puts the band edges 7.1 eV apart, by our DFT code and without spin–orbit coupling. In oxides that is often 0.5 eV or more too wide. With its edges in place of HSE06's, the same defects would give a p-type limit of 3.83 eV and an n-type limit of 1.01 eV. In our tests on four oxides and nitrides, published n-type limits lay within about 0.2 eV of DD-RSH-CAM's, and three p-type ones between the two hybrids'.", "O on Ca (4+) and O on Ca (3+) are left out, since each doesn't hold that charge here, and takes electrons from the valence band or from distant atoms. Whether a defect holds a charge was tested only in PBEsol or r²SCAN, so a state that is left out might be held with the Fermi level between r²SCAN's band edge and HSE06's."]}, "run_times": {"this_property": ["Our DFT code, r²SCAN single point (14 atoms, 60 k-points): 13 s on 4 vCPUs (AMD EPYC).", "Our DFT code, HSE06 single point with band energies (14 atoms, 36 k-points, bands at 3 k-points): 48 s on 16 vCPUs (AMD EPYC).", "Our DFT code, r²SCAN single point with band energies (14 atoms, 105 k-points, bands at 4 k-points): 20 s on 4 vCPUs (AMD EPYC).", "Our DFT code, r²SCAN DFPT Γ-point phonons, permittivity and Born charges with their ground state (14 atoms, 60 k-points, further k-points of its own for the field's response): 36 s on 16 vCPUs (AMD EPYC).", "pydefect, finite-size charge corrections, 171 runs: 1 to 3 s each on 4 vCPUs, summing to 6.1 min.", "Our DFT code, r²SCAN DFPT permittivity and Born charges with their ground state (14 atoms, 60 k-points, further k-points of its own for the field's response): 13 s on 16 vCPUs (AMD EPYC).", "Our DFT code, RPA@r²SCAN dielectric matrix at one q-point with its ground state (14 atoms, 4 k-points, 708 empty bands, 150 eV screening cutoff): 21 s on 16 vCPUs (AMD EPYC).", "Our DFT code, DD-RSH-CAM single point (14 atoms, 36 k-points): 42 s on 16 vCPUs (AMD EPYC).", "Our DFT code, DD-RSH-CAM's screened stand-in single point with band energies (14 atoms, 36 k-points, bands at 3 k-points): 53 s on 16 vCPUs (AMD EPYC).", "Its runs, timed or not, include those on the perfect crystal, and any on an element, but not those behind its hull of competing phases."]}}